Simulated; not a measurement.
{"formula": "La4In3Ge", "space_group": "Pmm2", "property": "orbital make-up of the electronic states", "method": {"name": "r²SCAN, with Löwdin's projections of the states", "program": "our DFT code", "known_error": "In our tests on 61 crystals, our DFT code and VASP agreed within 0.05 eV on a centre and 1 point on a share nine times in ten, but another choice of orbitals often changes a share by 10 to 60% of itself, and typically moves a centre by 0.1 eV, or by 0.3 for an early metal's d and 0.7 for a metal's p."}, "notes": ["Our DFT code projects the states on free atoms' orbitals, made orthogonal by Löwdin's method, and our own script averages over energy, so counts and shares are approximate.", "A shell's centre is the mean energy of the middle 80% of its filled states, over all its element's atoms, and its marks are the means around their 10% and 90% points. Its count includes its share of the bonds, so a formally empty shell has one too.", "Energies are from the Fermi level, and states are counted down to −12 eV, or −17 for La 5d, In 5s, In 5p, Ge 4s and Ge 4p. A shell may have gaps between its marks, so its centre is a mean and needn't be a level. Weight in a distant band can pull a mark far out, and the centre too.", "Densities of states are of both spins, and are converged to about 5%, except beside narrow peaks and in dips. Those at the Fermi level are averaged over about 0.1 eV, so beside a steep edge they take in its tail.", "The rest of the states lies in shells that aren't named, such as most elements' outer s, or in no orbital, as between the atoms. Most metals' empty p shells aren't projected on, so their neighbours' counts and shares take in part of that weight.", "The d shell of La is wide enough to take in part of the neighbours' states, so its weight in the filled states and at the Fermi level can be too high.", "The f shell of La is empty in the free atom, so its count is mixed in from other states, and its weight in the filled states and at the Fermi level depends much on the projection.", "These states are calculated without spin–orbit coupling, which would split In 5p.", "The remaining notes are on the crystal's structure and ground state.", "r²SCAN can give a metal moments that are too large, or that the real one lacks, and can choose the wrong order."], "caution": "The crystal's structure or ground state is in some doubt; see the notes after the results.", "structure": {"cell": {"a": 4.446, "b": 4.763, "c": 11.942}, "sites": [["La", "1a", 0, 0, 0], ["La", "1b", 0, 0.5, 0.4981], ["La", "1c", 0.5, 0, 0.2693], ["La", "1d", 0.5, 0.5, 0.7878], ["In", "1a", 0, 0, 0.7161], ["In", "1b", 0, 0.5, 0.2087], ["In", "1c", 0.5, 0, 0.5593], ["Ge", "1d", 0.5, 0.5, 0.0604]], "relaxed_in": "r²SCAN", "starting_structure": "a calculated one from the Alexandria database"}, "values": {"filled_shells": {"La 5d": {"electrons_per_atom": 2.0, "centre_eV": -1.39, "lower_mark_eV": -5.1, "upper_mark_eV": -0.2}, "La 4f": {"electrons_per_atom": 0.1, "centre_eV": -1.01, "lower_mark_eV": -3.5, "upper_mark_eV": -0.2}, "In 5s": {"electrons_per_atom": 1.1, "centre_eV": -5.24, "lower_mark_eV": -7.1, "upper_mark_eV": -2.9}, "In 5p": {"electrons_per_atom": 2.2, "centre_eV": -1.42, "lower_mark_eV": -4.7, "upper_mark_eV": -0.4}, "Ge 4s": {"electrons_per_atom": 1.4, "centre_eV": -8.13, "lower_mark_eV": -8.8, "upper_mark_eV": -5.1}, "Ge 4p": {"electrons_per_atom": 2.9, "centre_eV": -1.92, "lower_mark_eV": -4.3, "upper_mark_eV": -0.9}}, "states_at_the_fermi_level_per_eV_per_atom": 0.51, "mean_states_per_eV_per_atom_in_ranges_from_the_fermi_level": {"−1.5 to 0 eV": 0.92, "−0.3 to 0 eV": 0.72, "0 to 0.3 eV": 0.66, "0 to 1.5 eV": 0.79}, "shares_at_the_fermi_level_percent": {"La 5d": 66, "In 5p": 20, "La 4f": 5, "Ge 4p": 3, "In 5s": 1, "the rest": 5}, "states_at_the_fermi_level_per_eV_per_atom_of_its_element": {"La 5d": 0.68, "La 4f": 0.053, "In 5s": 0.01, "In 5p": 0.28, "Ge 4s": 0.006, "Ge 4p": 0.11}}, "ground_state": {"method": "r²SCAN", "program": "our DFT code", "energy_above_hull_meV_per_atom": 42, "magnetic_order": "antiferromagnetic", "kind_of_order_is_decided_in_this_method": false}, "notes_on_the_results": {"notes": ["Within 1.5 eV of the Fermi level the density of states, per eV and atom and averaged over about 0.1 eV, is highest (1.42) at the upper end of that range. Within 1.5 eV of the Fermi level it is lowest (0.51) at the Fermi level.", "The remaining notes are on the crystal's structure and ground state.", "The magnetic order is undecided, since the lowest states are too close to rank with confidence."]}, "run_times": {"this_property": ["Our DFT code, r²SCAN single point with density of states (16 atoms, 192 k-points, 630-point k-mesh for the density of states, spin-polarised): 4.8 min on 16 vCPUs (AMD EPYC)."]}}